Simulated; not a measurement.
{"formula": "Gd5Pb3", "space_group": "P6_3/mcm", "property": "relaxed structure and formation energy", "method": {"name": "r²SCAN", "program": "our DFT code", "known_error": "On alloys and other crystals with few anions or none in our tests, it missed measured formation enthalpies by 0.05 eV per atom and volumes by 1.5% on average. Its competing phases and elements may have used any of our builds. Put on one zero, their energies agreed within 0.13 meV per atom in nine of ten, but about one magnetic run in fifty ended in another state."}, "notes": ["A learned potential took the relaxation's first steps, and DFT finished it. No distortion of lower symmetry was looked for, except any that an order of spins or orbitals brings, so the crystal may be unstable against one.", "The values with spin–orbit coupling rest on a further run, with no atom moved and the spins started along c. All the others leave it out. In our tests on six compounds, our DFT code and VASP differed by 0.01 eV per atom on average in the coupling's effect on the formation energy.", "The hull is built from a list of measured and predicted phases of these elements, in the same method. Most of those were relaxed by a learned potential and then loosely by DFT, which in a few left the potential's cell as it was.", "Without spin–orbit coupling, which lowers free atoms of Tl, Pb, Bi and Po, the cohesive energy is too high.", "The states at the Fermi level are averaged over about 0.1 eV.", "A label such as Gd1 counts that element's sites, in the structure's order.", "The formation energy is relative to ferromagnetic hcp Gd and fcc Pb.", "Our list of phases has no other structure of this formula, so none was compared.", "r²SCAN can choose the wrong magnetic order in a metal."], "structure": {"cell": {"a": 9.24, "c": 6.613}, "sites": [["Gd", "4d", "1/3", "2/3", 0], ["Gd", "6g", 0.259, 0, 0.25], ["Pb", "6g", 0.6166, 0, 0.25]], "relaxed_in": "r²SCAN", "before_relaxation": {"source": "a calculated one from the Materials Project", "space_group": "P6_3/mcm", "cell": {"a": 9.191, "c": 6.648}, "sites": [["Gd", "4d", "1/3", "2/3", 0], ["Gd", "6g", 0.2393, 0, 0.25], ["Pb", "6g", 0.6087, 0, 0.25]]}}, "values": {"formation_energy_eV_per_atom": -0.701, "energy_above_hull_meV_per_atom": 0, "cohesive_energy_eV_per_atom": 4.27, "band_gap_eV": 0.0, "states_at_fermi_level_per_eV_per_atom": 0.3, "unenhanced_sommerfeld_coefficient_mJ_per_K2_per_mol_of_atoms": 0.72, "density_g_per_cm3": 9.56, "volume_Å3_per_atom": 30.56, "magnetic_order": "ferromagnetic", "kind_of_order_is_decided_in_this_method": true, "net_moment_μB_per_formula_unit": 38.07, "formation_energy_with_spin_orbit_eV_per_atom": -0.723, "band_gap_with_spin_orbit_eV": 0.0, "states_at_fermi_level_with_spin_orbit_per_eV_per_atom": 0.33, "dimensions_of_bonding": 3, "is_polar": false, "nearest_neighbours_Å": {"Gd–Pb": 3.13, "Gd–Gd": 3.31}, "neighbours": {"Gd1": "8 Gd (2 at 3.31 and 6 at 3.85 Å) and 6 Pb at 3.32 Å", "Gd2": "5 Pb (2 at 3.13, 1 at 3.30 and 2 at 3.50 Å) and 4 Gd at 3.85 Å", "Pb": "9 Gd at 3.13 to 3.50 Å"}, "shortest_distances_of_other_pairs_Å": {"Pb–Pb": 3.95}, "lowest_mixture_of_other_formulas": [{"formula": "Gd2Pb", "space_group": "P6_3/mmc", "share_of_atoms": 0.562, "formation_energy_eV_per_atom": -0.639, "structure_is_from": "our own calculations"}, {"formula": "Gd4Pb3", "space_group": "I-43d", "share_of_atoms": 0.438, "formation_energy_eV_per_atom": -0.702, "structure_is_by_analogy": true}], "energy_above_that_mixture_meV_per_atom": -34}, "run_times": {"relaxation_and_ground_state": ["Our DFT code, r²SCAN single point (16 atoms, 36 k-points, spin-polarised): 24 s on 16 vCPUs (AMD EPYC).", "Our DFT code, r²SCAN single point, 9 runs (16 atoms, spin-polarised): from 44 s to 16 min (both of those: 150 k-points, light settings) on 4 vCPUs, summing to 32 min.", "Our DFT code, r²SCAN single point, 2 runs (spin-polarised): 6 s (32 atoms, 108 k-points, light settings) and 7 s (16 atoms, 192 k-points) on one H100 GPU.", "Our DFT code, r²SCAN relaxation (16 atoms, 96 k-points, spin-polarised, 6 steps): 3.0 min on 4 vCPUs (Intel Xeon Platinum 8259CL).", "Our DFT code, r²SCAN relaxation, 2 runs (16 atoms, 96 k-points, spin-polarised): 32 s (5 steps) and 2.0 min (6 steps) on 16 vCPUs (AMD EPYC).", "Our DFT code, r²SCAN single point, 2 runs (16 atoms, 150 k-points, spin-polarised, light settings): 4.4 to 17 min each on 4 vCPUs (Intel Xeon).", "Our DFT code, r²SCAN single point (16 atoms, 24 k-points, spin-polarised): 43 s on 4 vCPUs (AMD EPYC).", "Our DFT code, r²SCAN relaxation (16 atoms, 80 k-points, spin-polarised, 7 steps): 61 s on 16 vCPUs (AMD EPYC).", "Our DFT code, r²SCAN single point with band energies (16 atoms, 216 k-points, bands at 68 k-points, spin-polarised): 50 s on 16 vCPUs (AMD EPYC).", "Our DFT code, r²SCAN single point with density of states (16 atoms, 80 k-points, 640-point k-mesh for the density of states, spin-polarised): 4 s on one H100 GPU.", "Our DFT code, r²SCAN+SOC single point with density of states (16 atoms, 80 k-points, 640-point k-mesh for the density of states): 9.8 min on 16 vCPUs (AMD EPYC).", "Together these used 7.7 vCPU-hours and 17 s of an H100."]}}